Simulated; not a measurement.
{"formula": "PrFe2Si2", "space_group": "I4/mmm", "property": "magnetic moments under pressure", "method": {"name": "r²SCAN, from cells of slightly less and more volume with the shape and atoms relaxed, at 0 K", "program": "our DFT code", "known_error": "In our tests of r²SCAN on three strongly magnetic metals, the net moment's fall with pressure was within 12% of the measured one in two of them, but three times too small in YFe₂, and in 29 crystals whose d ln m/d ln V was 1 or more, another meta-GGA found no magnetic order in half, and typically differed by a factor of two in the rest; none of those tests used our PAW files with 4f in the core."}, "notes": ["The remaining notes are on the crystal's structure and ground state.", "Pr is calculated as trivalent, with its 4f electrons held in the core, so their moment and levels are left out. Its PAW file is pslibrary's, regenerated with an added f projector that was set by agreement with VASP.", "r²SCAN puts the magnetic metals Cr, Fe and Co too low in energy beside many of their compounds, so one that has been made can seem unstable, most of all where that element is among its competing phases.", "r²SCAN can give a metal moments that are too large, or that the real one lacks, and can choose the wrong order."], "structure": {"cell": {"a": 3.986, "c": 10.545}, "sites": [["Pr", "2a", 0, 0, 0], ["Fe", "4d", 0, 0.5, 0.25], ["Si", "4e", 0, 0, 0.3811]], "relaxed_in": "r²SCAN", "starting_structure": "a measured one from the Crystallography Open Database"}, "values": {"log_moment_slope_with_log_volume": 0.65, "hydrostatic_bulk_modulus_GPa": 118}, "ground_state": {"method": "r²SCAN", "program": "our DFT code", "energy_above_hull_meV_per_atom": 9, "magnetic_order_without_4f_moments": "ferromagnetic"}, "notes_on_the_results": {"notes": ["With 2% less and more volume (steps of 0.02 in ln V), and the shape and atoms relaxed, in the same magnetic order, the pressure changes by +2.46 and −2.26 GPa, which is a bulk modulus of 118 GPa. Each 1% of volume changes a by 0.33% and c by 0.34%.", "The integral of the spin density's size, which is 1.21 μB per atom, changes by −1.31% when squeezed and by +1.28% when stretched, so d ln m/d ln V is 0.65. The net moment changes by −0.045 and +0.044 μB per formula unit."]}, "run_times": {"this_property": ["Our DFT code, r²SCAN relaxation in a fixed cell, 5 runs (5 atoms, 1,125 k-points, spin-polarised): from 9 s (2 steps) to 14 s (3 steps) on 16 vCPUs (AMD EPYC), summing to 60 s."]}}